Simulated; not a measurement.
{"formula": "Au3Ge2", "space_group": "P-1", "property": "Bader charges", "method": {"name": "r²SCAN, with Bader's analysis of the density", "program": "our DFT code", "known_error": "In our tests on over 100 crystals, our DFT code's and VASP's mean charges of an element differed by 0.01 e in the median, and by about 0.3 e at most, in perchlorates, where our DFT code's match a calculation with all the electrons."}, "notes": ["Sites are numbered by element in the order of the structure's list, and are given only where an element's atoms differ by 0.05 e or more.", "A Bader charge is not an oxidation state: in a salt it's usually smaller, and in an alloy it also counts how the atoms share the space.", "Our own script averages the atoms' charges, and gives any maximum of the density on a bond between two like atoms of a non-metal or metalloid to those atoms.", "Electrons between the atoms, as in an electride, count as an atom's unless the density has a maximum there.", "The values leave out spin–orbit coupling."], "values": {"mean_charges_e": {"Au": -0.32, "Ge": 0.48}, "charges_of_unlike_sites_e": {"Au1": -0.31, "Au2": -0.38, "Au3": -0.27, "Ge1": 0.53, "Ge2": 0.43}, "mean_basin_volumes_Å3": {"Au": 21.0, "Ge": 15.9}}, "structure": {"cell": {"a": 5.271, "b": 5.829, "c": 6.754, "alpha": 84.06, "beta": 78.41, "gamma": 68.93}, "sites": [["Au", "2i", 0.0298, 0.3815, 0.3123], ["Au", "2i", 0.4034, 0.9828, 0.8235], ["Au", "2i", 0.4736, 0.5576, 0.2504], ["Ge", "2i", 0.0871, 0.7268, 0.0257], ["Ge", "2i", 0.2601, 0.9044, 0.4991]], "relaxed_in": "r²SCAN", "starting_structure": "a calculated one from the Alexandria database"}, "ground_state": {"method": "r²SCAN", "program": "our DFT code", "energy_above_hull_meV_per_atom": 115, "magnetic_order": "none"}, "run_times": {"this_property": ["Our DFT code, r²SCAN single point with Bader charges (10 atoms, 528 k-points): 45 s on 16 vCPUs (Intel Xeon)."]}}